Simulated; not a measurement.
{"film": "amorphous In–Ga oxide (In:Ga = 3:1)", "defect": "one H in an oxygen vacancy", "series": "Single H atoms in oxygen vacancies in amorphous In–Ga oxide (In:Ga = 3:1), from site to site", "method": "Plane-wave PAW DFT in our DFT code, at the one k-point (¼, ¼, ¼) and at the film's own fixed lattice. r²SCAN found the structures, with the middle of a smooth cutoff at 330 eV in the searches and then at 540 eV. HSE06, DD-PBE0 and HISS are single points at those structures, at 510 eV. DD-PBE0 has 1/ε∞ = 0.255 of exact exchange, by the film's calculated ε∞, and HISS is a double range-separated hybrid. An even number of electrons was relaxed without spin, and then tested for a lower magnetic state in r²SCAN, but in the hybrids only at saddles with a narrow gap. \"HSE06, relaxed\" is no single point, but has each structure converged again in HSE06. At each charge DFT relaxed starting structures about the site, and for a full shell that stayed there a learned potential proposed more. The lowest form at the site was taken, which needn't be the lowest in the cell. Where hops were searched, it then settled, step by step, into any lower minimum that it reaches with its electrons kept, either over less than 0.2 eV or, if that minimum is no hop away, by a way no higher than its lowest hop. Values are for the settled form unless they say otherwise. Only forms with the H on metal were searched, and a hydroxyl beside trapped electrons may lie lower. Further electrons count as the defect's if a metal within 4.2 Å of the H has a good share of them, so their trap may be a new bond beside it. Some starts at −1 moved metals or an O by 1 to 3 Å to make room for one, and how fast such a form arises is unknown. The learned potential followed up only the first round of those starts, and only where that gave a new or lower form. A formation energy has the Fermi level at the conduction edge, counts O from ½O₂ and H from ½H₂ at rest, and has Kumagai and Oba's correction for a charge's images. A level (q/q′) is the Fermi level at which those charges tie. Levels are counted from the same method's conduction edge in the perfect cell, with its atoms at rest, so a negative one is in the gap and a positive one in the band. That edge is at Γ, from a 2×2×2 mesh. Electrons that spread over more than a quarter of the atoms are the band's, and give no value. Atoms' shares and charges, lengths and harmonic wavenumbers are r²SCAN's. A free energy adds the ideal gas and three modes for each atom that comes or goes, and no other change in the film's vibrations or edges. To see whether the glass itself had relaxed, each full shell's form was undone, with any missing O put back in the best of up to 25 holes. A form one hop away wasn't, and may include such a gain. It's the end of one of the lowest few hops, and others may end lower. In, Ga and Zn count as bonded to O within 2.65, 2.35 and 2.5 Å, and to H within 2.45, 2.2 and 2.25. A bond to O is broken or made if it passes that by 0.15 Å on both sides. Coordinates are in Å from the O, the vacant site, the H or the middle of two H.", "film's_making": "The film is modelled by 8 cubic, periodic and stoichiometric cells of 180 atoms, with no surface and no hydrogen of their own. A learned potential cooled each from a melt, at 10 K/ps from 1,900 to 700 K, at no pressure. r²SCAN relaxed the cells to zero pressure, though a cube keeps a shear stress of about 1 GPa, and aged them: it put a vacancy (neutral, and +2) or a proton at each O, or a hydride beside each metal atom, relaxed, undid that and relaxed again, and kept any form that was over 0.04 eV lower with no O–O or metal–metal bond. A wider search can still find lower ones. A sputtered or ALD film isn't made so, and its structure may differ.", "known_errors": "At 34 sites r²SCAN's search was repeated with twice the effort and another seed. Of their 60 forms, 49 kept their energy within 0.05 eV. Seven came out lower, by up to 0.4 eV (about 30% of r²SCAN's gap), and four higher, by up to 0.75. Forms in five compositions were relaxed again in cells eight times as large, in r²SCAN at the lower cutoff and with no new search. Some bare vacancies then gave their electrons to the band, and fell by 0.4 to 1.5 eV (30% of r²SCAN's gap or more), so the small cell can hold forms that a film wouldn't. They were all three neutral ones whose filled level lay within 0.3 eV of the conduction edge, three of 13 from there to 0.7, and seven of nine at +1 within 0.6, but none of 13 deeper forms. With electrons kept at the defect, 39 levels moved by 0.05 eV (root mean square; 4% of that gap), and 81 formation energies by 0.06, but 20 others, in which more than five atoms move over 0.5 Å, by 0.18 (15%). At the same structures, 16 r²SCAN levels differed in VASP by 0.04 eV, and 40 formation energies by 0.07 (root mean squares; 3 and 5% of the gap). From each method's conduction edge, 29 levels lay on average 0.57 eV higher in r²SCAN than in the RPA with G₀W₀'s edge, and 0.40 higher in HSE06 (19 and 14% of G₀W₀'s gap). DD-PBE0's and HISS's differed from the RPA's by 2 and 5% of it (root mean squares), though their gaps are 17% wider. Those tests were made before starts that rearrange the film were added at −1. With about twice the starts, that form's energy then stayed within 0.05 eV at 11 of 16 sites, fell at two, by up to 0.7 eV (about half of r²SCAN's gap), and rose at three, by up to 0.5. In cells eight times as large, 20 forms with two electrons trapped beside one H were relaxed again too. Five of the nine whose filled level lay over r²SCAN's conduction edge or within 0.3 eV of it gave them to the band, but none of 11 deeper ones. With their electrons kept, their levels moved by 0.05 eV (root mean square; 3% of r²SCAN's gap). ", "lab_check": "We found no measured thermodynamic level or formation energy of this defect in an amorphous film, so those and their trends with composition are unchecked. In crystalline ZnO, r²SCAN makes H on an O site a shallow donor, as is observed. Five of hydrogen's harmonic wavenumbers in crystalline ZnO and In₂O₃ were 5.3% from measured ones in r²SCAN (root mean square, with the stretches' anharmonicity taken out), which just misses our bar of 5%. This defect's two were 8% low and 5% high. HSE06's gap of amorphous InGaZnO₄ is 21% under measured ones, and DD-PBE0's and HISS's are 8 to 9% over.", "cell": {"atoms": "In54 Ga18 O108", "side_Å": 13.26, "film's_density_g/cm³": 6.51}, "site": "cell 7, site 149 (In2Ga2), an O that was chosen at random, apart from its cell's others", "that_O_in_the_perfect_film": {"its_metals_(and_how_many_O_each_has)": "Ga at 1.84 Å (4 O), Ga at 1.98 Å (5 O), In at 2.24 Å (6 O), In at 2.43 Å (6 O)", "Bader_charge_e": -1.31, "electron's_potential_energy_over_the_mean_at_O_eV": -0.29, "atoms_within_3.5_Å_xyz": "O 0.00 0.00 0.00; Ga -0.95 -1.56 0.16; Ga 1.82 -0.09 -0.77; In -0.03 1.61 1.55; In -1.02 1.34 -1.76; O 1.04 0.73 -2.24; O -0.52 2.65 -0.20; O 2.34 -0.93 1.00; O -2.17 0.75 1.76; O -0.13 -2.77 -0.92; O 0.29 0.14 3.07; O -2.78 -1.54 -0.15; O -1.19 -2.36 1.81; O -1.95 -0.28 -2.68; O 2.03 2.29 1.49; O 2.48 -1.79 -1.53; Ga 1.92 -0.79 2.80"}, "cell's_gap_eV": {"r²SCAN": 1.27, "HSE06": 2.28, "DD-PBE0": 3.02, "HISS": 3.25, "HSE06, relaxed": 2.34}, "calculated_static_permittivity_in_the_correction": 15.0, "charges": [{"charge": "+1", "starting_structures": "27", "hydrogen_is": "H on metal", "hydrogen": [{"nearest_O_Å": 2.521, "its_metals": "Ga at 1.56 Å (3 O), In at 2.33 Å (5 O)", "Bader_charge_e": -0.43}], "from_the_chosen_site_Å": 0.41, "film's_change": {"furthest_move": "Ga by 1.15 Å", "move_over_0.5_Å": "1 Ga, 2 In and 1 O", "bonds_broken": "1 Ga–O", "bonds_made": "2 In–O and 1 Ga–O"}, "atoms_within_3.5_Å_xyz": "H 0.00 0.00 0.00; Ga -0.67 -1.41 -0.04; In 0.12 1.81 1.46; O 1.37 0.96 -1.89; In -0.79 1.56 -1.99; O -1.94 0.90 1.58; O -0.29 2.68 -0.32; O 2.61 -0.51 0.73; Ga 2.53 1.03 -0.45; O 0.17 -2.60 -1.12; O -2.50 -1.42 -0.35; O 0.57 0.30 2.83; O -0.93 -2.24 1.61; O -1.56 -0.14 -2.86; In -1.49 -0.68 2.97; O 2.34 2.30 0.98; Ga 2.23 -0.60 2.57", "H's_wavenumbers_cm⁻¹": [1872, 768, 615], "formation_energy_eV": {"r²SCAN": 2.56, "HSE06": 2.6, "DD-PBE0": 2.93, "HISS": 3.27}, "of_which_the_images'_correction_in_r²SCAN_eV": 0.09, "to_add_for_a_free_energy_eV": {"for its O, against 0.2 bar of O₂": {"100 °C": -0.4}, "for its H, against 0.05 bar of H₂": {"100 °C": 0.32}, "note": "Those two gases can't be in equilibrium together. In H₂, water sets a far lower potential for O, which wasn't calculated."}}, {"charge": "0", "starting_structures": "2, of which 2 gave electrons to the conduction band", "no_form": "r²SCAN found none here, and the hybrids weren't tried."}, {"charge": "−1", "starting_structures": "74, of which 52 gave electrons to the conduction band, 4 went to another place or bonding and 1 trapped their charge elsewhere in the film", "hydrogen_is": "H on metal", "hydrogen": [{"nearest_O_Å": 2.669, "its_metals": "Ga at 1.56 Å (3 O), In at 2.30 Å (5 O)", "Bader_charge_e": -0.43}], "trapped_electrons": {"of_the_highest_filled_level": "Ga with 3 O has 21% (and gains 0.69 e), In with 5 O has 8% (and gains 0.23 e)", "closest_of_those_metals": "Ga–In at 2.85 Å, against 4.70 in the perfect film"}, "from_the_chosen_site_Å": 0.36, "film's_change": {"furthest_move": "Ga by 2.31 Å", "move_over_0.5_Å": "1 Ga, 3 In and 1 O", "bonds_broken": "1 In–O and 2 Ga–O", "bonds_made": "3 In–O and 1 Ga–O"}, "atoms_within_3.5_Å_xyz": "H 0.00 0.00 0.00; Ga -0.67 -1.41 0.04; In 0.24 1.70 1.52; In -0.79 1.57 -1.95; O -0.27 2.64 -0.24; O -1.95 0.85 1.65; O 1.36 1.09 -2.13; O 0.19 -2.59 -1.02; O -2.51 -1.44 -0.27; O 2.51 -1.22 0.85; O 0.54 0.15 2.91; O -0.95 -2.27 1.67; O -1.61 -0.14 -2.80; In -1.51 -0.74 3.05; Ga 2.18 -0.81 2.61", "H's_wavenumbers_cm⁻¹": [1876, 752, 607], "trapped_electrons'_Kohn–Sham_level_eV": {"r²SCAN": 0.28, "HSE06": -0.02, "DD-PBE0": -0.65, "HISS": -0.28}, "formation_energy_eV": {"r²SCAN": 4.18, "HSE06": 4.0, "DD-PBE0": 3.72, "HISS": 4.18}, "of_which_the_images'_correction_in_r²SCAN_eV": 0.07, "to_add_for_a_free_energy_eV": {"for its O, against 0.2 bar of O₂": {"100 °C": -0.4}, "for its H, against 0.05 bar of H₂": {"100 °C": 0.31}, "note": "Those two gases can't be in equilibrium together. In H₂, water sets a far lower potential for O, which wasn't calculated."}}], "level_(+1/−1)_from_the_conduction_edge_eV": {"r²SCAN": 0.81, "HSE06": 0.7, "DD-PBE0": 0.4, "HISS": 0.45}, "stable_charge_at_the_conduction_edge,_before_any_hop": {"r²SCAN": "+1", "HSE06": "+1", "DD-PBE0": "+1", "HISS": "+1"}, "those_methods_agree_on_it": true, "formation_energy_of_this_site's_vacancy_with_no_H,_before_any_settling_elsewhere,_by_charge_eV": {"+2": {"r²SCAN": 2.55, "HSE06": 2.76, "DD-PBE0": 3.44, "HISS": 4.09, "HSE06, relaxed": 2.79}, "0": {"r²SCAN": 3.79, "HSE06": 3.77, "DD-PBE0": 3.84, "HISS": 4.52}}, "energy_of_filling_it_from_H₂,_for_each_H,_with_electrons_at_the_conduction_edge_eV": {"from charge 0 to +1": {"r²SCAN": -1.23, "HSE06": -1.17, "DD-PBE0": -0.91, "HISS": -1.24}, "from charge +2 to +1": {"r²SCAN": 0.01, "HSE06": -0.16, "DD-PBE0": -0.51, "HISS": -0.81}}, "notes": ["At charge +1, relaxing in HSE06 led to another structure, with a move of 0.6 Å, so that has no value.", "At charge +1, the film doesn't go back once the defect is undone, but in r²SCAN stays 0.19 eV over where it began.", "At charge −1, in r²SCAN, HSE06 and HISS, the highest filled level lies over the conduction edge or within 0.3 eV of it, so in a larger cell the band may take its electrons.", "At charge −1, relaxing in HSE06 led to another structure, with a move of 0.7 Å, so that has no value.", "At charge −1, the film doesn't go back once the defect is undone, but in r²SCAN stays 0.54 eV over where it began."], "note_on_the_runs": "A run of rough relaxations has up to four, with the time of all and the steps of the longest.", "run_times": ["rough r²SCAN relaxations of a search, in our DFT code, 12 runs (180 atoms): 53 to 425 s each on 8 vCPUs (AMD EPYC, Intel Xeon).", "relaxations with a learned potential, and not DFT, 2 runs (180 atoms): 5 to 7 s each on one shared H100.", "rough r²SCAN relaxations of a search, in our DFT code, 33 runs (180 atoms): 153 to 2,578 s each on 4 vCPUs (AMD EPYC, Intel Xeon).", "r²SCAN relaxation and single point, in our DFT code, 4 runs (180 atoms): 433 to 944 s each on 8 vCPUs (Intel Xeon).", "single points in HSE06, DD-PBE0, HISS, with the search for lower states, in our DFT code, 2 runs (180 atoms): 883 to 935 s each on 16 vCPUs (AMD EPYC).", "HSE06 relaxation and single point, in our DFT code, 2 runs (180 atoms): 539 to 549 s each on 16 vCPUs (AMD EPYC).", "r²SCAN force constants by finite differences, in our DFT code, 3 runs (180 atoms): 169 to 255 s each on 8 vCPUs (AMD EPYC).", "the molecule O₂ in each method, in our DFT code (2 atoms): 43 s on one H200.", "the molecule H₂ in each method, in our DFT code (2 atoms): 44 s on one H200.", "rough r²SCAN relaxations of a search, in our DFT code (180 atoms): 9 s on one H200.", "r²SCAN relaxation and single point, in our DFT code (180 atoms): 24 s on one H200.", "single points in HSE06, DD-PBE0, HISS, with the search for lower states, in our DFT code (180 atoms): 54 s on one H200.", "HSE06 relaxation and single point, in our DFT code (180 atoms): 24 s on one H200.", "single points in r²SCAN, HSE06, DD-PBE0, HISS, with the search for lower states, in our DFT code (180 atoms): 154 s on one H200.", "single points in HSE06, with the search for lower states, in our DFT code (180 atoms): 47 s on one H200."]}